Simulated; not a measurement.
{"series": "added O, on bare diamond(100), with symmetric dimers (2×1)", "what_changes": "the coverage", "about": "These values are gathered from the members' own records, and the series may have further members that aren't given here. A pair of members is compared in the methods that have both. The methods disagree on it if two put it in opposite orders, each by more than any stated margin, and it's otherwise too close to tell if one is within that margin. Signs are counted likewise. A percentage is null where the mean size is within the margin. Agreement between methods doesn't show that they're right.", "quantities": [{"quantity": "the mean energy of 1/2 O₂(g) → O(surface), in eV", "methods_and_checks": ["r²SCAN+rVV10, on the lowest structures that a search on learned potentials and DFT's relaxations found. A mean or a change counts from the starting surface. RPBE, rev-vdW-DF2 and HSE06 are single points on the r²SCAN+rVV10 structures and lattice, and of those only rev-vdW-DF2 has dispersion. The cell keeps the untreated lattice, so a modified layer can be strained. Energies have no zero-point, thermal or spin–orbit terms, and none is a barrier. Against measurements, r²SCAN+rVV10 overbound atoms on metals by a mean 12% of their bonds (28% for halogens), where RPBE erred by 5%, and its shifts of levels were off by 38%. Both missed our marks. No binding energy was checked on a semiconductor."], "members": [{"member": "1.0 per nm², or 1/16 for each (1×1) cell of the unreconstructed face", "note": "The added atoms lie on the surface, and break none of its back bonds.", "r²SCAN+rVV10": -2.26, "RPBE": -1.9, "rev-vdW-DF2": -2.2, "HSE06": -2.29}, {"member": "4.0 per nm², or 1/4 for each (1×1) cell of the unreconstructed face", "note": "Back bonds broken in the cell: 3. Added atoms that lie beneath a neighbour: 0. Atoms other than H, N, O, S and halogens that lie over 1.2 Å from the starting places that they best match: 1 C (up to 4.0 Å; 1 lifted by over 1.5 Å, and at most 1.6). New bonds among the surface's own atoms: 1 C–C. Its own record lists a doubt.", "r²SCAN+rVV10": -2.91, "RPBE": -2.56, "rev-vdW-DF2": -2.86, "HSE06": -2.83}, {"member": "7.9 per nm², or 1/2 for each (1×1) cell of the unreconstructed face", "note": "Back bonds broken in the cell: 6. Added atoms that lie beneath a neighbour: 0. Atoms other than H, N, O, S and halogens that lie over 1.2 Å from the starting places that they best match: 2 C (up to 4.0 Å; 2 lifted by over 1.5 Å, and at most 1.6). New bonds among the surface's own atoms: 2 C–C.", "r²SCAN+rVV10": -2.89, "RPBE": -2.53, "rev-vdW-DF2": -2.83, "HSE06": -2.81}, {"member": "15.8 per nm², or 1 for each (1×1) cell of the unreconstructed face", "note": "Back bonds broken in the cell: 16. Added atoms that lie beneath a neighbour: 0. Atoms other than H, N, O, S and halogens that lie over 1.2 Å from the starting places that they best match: 4 C (up to 3.3 Å). New bonds among the surface's own atoms: 8 C–C.", "r²SCAN+rVV10": -3.01, "RPBE": -2.53, "rev-vdW-DF2": -2.93, "HSE06": -2.86}, {"member": "23.7 per nm², or 3/2 for each (1×1) cell of the unreconstructed face", "note": "Back bonds broken in the cell: 20. Added atoms that lie beneath a neighbour: 4. Atoms other than H, N, O, S and halogens that lie over 1.2 Å from the starting places that they best match: 4 C (up to 3.9 Å; 4 lifted by over 1.5 Å, and at most 2.5). New bonds among the surface's own atoms: 4 C–C.", "r²SCAN+rVV10": -2.57, "RPBE": -2.11, "rev-vdW-DF2": -2.48, "HSE06": -2.45}], "agreement": {"margin": 0.03, "all methods": {"on_each_member's_sign": {"agree": 5, "disagree": 0}, "on_each_pair's_order": {"agree": 7, "disagree": 0, "too_close_to_tell": 3}}, "RPBE against r²SCAN+rVV10": {"on_each_member's_sign": {"agree": 5, "disagree": 0}, "on_each_pair's_order": {"agree": 7, "disagree": 0, "too_close_to_tell": 3}, "mean_difference": 0.402, "mean_absolute_difference_as_percent_of_the_mean_size": 14.7, "mean_absolute_difference_in_changes_between_members_as_percent_of_their_mean_size": 19.6}, "rev-vdW-DF2 against r²SCAN+rVV10": {"on_each_member's_sign": {"agree": 5, "disagree": 0}, "on_each_pair's_order": {"agree": 9, "disagree": 0, "too_close_to_tell": 1}, "mean_difference": 0.068, "mean_absolute_difference_as_percent_of_the_mean_size": 2.5, "mean_absolute_difference_in_changes_between_members_as_percent_of_their_mean_size": 5.4}, "HSE06 against r²SCAN+rVV10": {"on_each_member's_sign": {"agree": 5, "disagree": 0}, "on_each_pair's_order": {"agree": 8, "disagree": 0, "too_close_to_tell": 2}, "mean_difference": 0.08, "mean_absolute_difference_as_percent_of_the_mean_size": 3.4, "mean_absolute_difference_in_changes_between_members_as_percent_of_their_mean_size": 21.7}}}, {"quantity": "the rise of the vacuum level over the slab's inside, in eV", "methods_and_checks": [{"for": ["1.0 per nm², or 1/16 for each (1×1) cell of the unreconstructed face"], "about": "r²SCAN+rVV10, on the lowest structures that a search on learned potentials and DFT's relaxations found. A mean or a change counts from the starting surface. RPBE, rev-vdW-DF2 and HSE06 are single points on the r²SCAN+rVV10 structures and lattice, and of those only rev-vdW-DF2 has dispersion. The cell keeps the untreated lattice, so a modified layer can be strained. Energies have no zero-point, thermal or spin–orbit terms, and none is a barrier. Against measurements, r²SCAN+rVV10 overbound atoms on metals by a mean 12% of their bonds (28% for halogens), where RPBE erred by 5%, and its shifts of levels were off by 38%. Both missed our marks. No binding energy was checked on a semiconductor."}, {"for": ["4.0 per nm², or 1/4 for each (1×1) cell of the unreconstructed face", "7.9 per nm², or 1/2 for each (1×1) cell of the unreconstructed face", "15.8 per nm², or 1 for each (1×1) cell of the unreconstructed face", "23.7 per nm², or 3/2 for each (1×1) cell of the unreconstructed face"], "about": "r²SCAN+rVV10, on the lowest structures that a search on learned potentials and DFT's relaxations found. A mean or a change counts from the starting surface. RPBE, rev-vdW-DF2 and HSE06 are single points on the r²SCAN+rVV10 structures and lattice, and of those only rev-vdW-DF2 has dispersion. The cell keeps the untreated lattice, so a modified layer can be strained. Energies have no zero-point, thermal or spin–orbit terms, and none is a barrier. Against measurements, r²SCAN+rVV10 overbound atoms on metals by a mean 12% of their bonds (28% for halogens), where RPBE erred by 5%, and its shifts of levels were off by 38%. Both missed our marks. No binding energy was checked on a semiconductor. A rebuilt layer's shift of levels depends on the structure that its search ended in, which all the methods share. In 76 such layers a second search moved it by a mean 22% (0.24 eV) in r²SCAN+rVV10, and by up to 2 eV, with a change of sign. It moved 78 plain overlayers' shifts by a mean 4%, and seven of those by 0.05 to 0.5 eV."}], "members": [{"member": "1.0 per nm², or 1/16 for each (1×1) cell of the unreconstructed face", "r²SCAN+rVV10": 0.12, "RPBE": 0.1, "rev-vdW-DF2": 0.11, "HSE06": 0.13}, {"member": "4.0 per nm², or 1/4 for each (1×1) cell of the unreconstructed face", "note": "Its own record lists a doubt.", "r²SCAN+rVV10": 1.03, "RPBE": 0.95, "rev-vdW-DF2": 0.94, "HSE06": 1.06}, {"member": "7.9 per nm², or 1/2 for each (1×1) cell of the unreconstructed face", "r²SCAN+rVV10": 1.9, "RPBE": 1.74, "rev-vdW-DF2": 1.73, "HSE06": 1.95}, {"member": "15.8 per nm², or 1 for each (1×1) cell of the unreconstructed face", "r²SCAN+rVV10": 2.98, "RPBE": 2.77, "rev-vdW-DF2": 2.78, "HSE06": 3.1}, {"member": "23.7 per nm², or 3/2 for each (1×1) cell of the unreconstructed face", "r²SCAN+rVV10": 3.34, "RPBE": 3.13, "rev-vdW-DF2": 3.13, "HSE06": 3.49}], "agreement": {"margin": 0.03, "all methods": {"on_each_member's_sign": {"agree": 5, "disagree": 0}, "on_each_pair's_order": {"agree": 10, "disagree": 0}}, "RPBE against r²SCAN+rVV10": {"on_each_member's_sign": {"agree": 5, "disagree": 0}, "on_each_pair's_order": {"agree": 10, "disagree": 0}, "mean_difference": -0.136, "mean_absolute_difference_as_percent_of_the_mean_size": 7.3, "mean_absolute_difference_in_changes_between_members_as_percent_of_their_mean_size": 6.1}, "rev-vdW-DF2 against r²SCAN+rVV10": {"on_each_member's_sign": {"agree": 5, "disagree": 0}, "on_each_pair's_order": {"agree": 10, "disagree": 0}, "mean_difference": -0.136, "mean_absolute_difference_as_percent_of_the_mean_size": 7.3, "mean_absolute_difference_in_changes_between_members_as_percent_of_their_mean_size": 6.1}, "HSE06 against r²SCAN+rVV10": {"on_each_member's_sign": {"agree": 5, "disagree": 0}, "on_each_pair's_order": {"agree": 10, "disagree": 0}, "mean_difference": 0.072, "mean_absolute_difference_as_percent_of_the_mean_size": 3.8, "mean_absolute_difference_in_changes_between_members_as_percent_of_their_mean_size": 4.4}}}, {"quantity": "the energy to take off CO(g), in eV", "methods_and_checks": ["r²SCAN+rVV10. Each value is one local removal from the lowest structure that a search found, with ligands from within 5 Å. What stays behind was only relaxed, so a value is an upper bound, and can jump by several eV between members with the atom that was within reach and how well its hole heals. All the methods share those structures, so their agreement doesn't make such a jump a trend in etching. None has been checked against a measurement. RPBE, rev-vdW-DF2 and HSE06 are single points on the r²SCAN+rVV10 structures and lattice, and of those only rev-vdW-DF2 has dispersion. The cell keeps the untreated lattice, so a modified layer can be strained. Energies have no zero-point, thermal or spin–orbit terms, and none is a barrier."], "members": [{"member": "1.0 per nm², or 1/16 for each (1×1) cell of the unreconstructed face", "note": "Bonds cut: 3 C–C and 1 C–O. It had 1 of its 1 ligand already. Its own record lists a doubt.", "r²SCAN+rVV10": 3.85, "RPBE": 3.35, "rev-vdW-DF2": 4.18, "HSE06": 4.23}, {"member": "4.0 per nm², or 1/4 for each (1×1) cell of the unreconstructed face", "note": "Bonds cut: 1 C–C and 1 C–O. It had 1 of its 1 ligand already. Its own record lists a doubt.", "r²SCAN+rVV10": 2.49, "RPBE": 1.93, "rev-vdW-DF2": 2.41, "HSE06": 2.32}, {"member": "7.9 per nm², or 1/2 for each (1×1) cell of the unreconstructed face", "note": "Bonds cut: 1 C–C and 1 C–O. It had 1 of its 1 ligand already.", "r²SCAN+rVV10": 2.41, "RPBE": 1.85, "rev-vdW-DF2": 2.32, "HSE06": 2.24}, {"member": "15.8 per nm², or 1 for each (1×1) cell of the unreconstructed face", "note": "Bonds cut: 2 C–C. It had 1 of its 1 ligand already.", "r²SCAN+rVV10": 3.02, "RPBE": 1.76, "rev-vdW-DF2": 2.74, "HSE06": 2.88}, {"member": "23.7 per nm², or 3/2 for each (1×1) cell of the unreconstructed face", "note": "Bonds cut: 2 C–C. It had 1 of its 1 ligand already.", "r²SCAN+rVV10": 3.03, "RPBE": 1.57, "rev-vdW-DF2": 2.71, "HSE06": 2.8}], "agreement": {"margin": 0.03, "all methods": {"on_each_member's_sign": {"agree": 5, "disagree": 0}, "on_each_pair's_order": {"agree": 5, "disagree": 4, "too_close_to_tell": 1}}, "RPBE against r²SCAN+rVV10": {"on_each_member's_sign": {"agree": 5, "disagree": 0}, "on_each_pair's_order": {"agree": 5, "disagree": 4, "too_close_to_tell": 1}, "mean_difference": -0.868, "mean_absolute_difference_as_percent_of_the_mean_size": 29.3, "mean_absolute_difference_in_changes_between_members_as_percent_of_their_mean_size": 76.6}, "rev-vdW-DF2 against r²SCAN+rVV10": {"on_each_member's_sign": {"agree": 5, "disagree": 0}, "on_each_pair's_order": {"agree": 9, "disagree": 0, "too_close_to_tell": 1}, "mean_difference": -0.088, "mean_absolute_difference_as_percent_of_the_mean_size": 7.4, "mean_absolute_difference_in_changes_between_members_as_percent_of_their_mean_size": 43.9}, "HSE06 against r²SCAN+rVV10": {"on_each_member's_sign": {"agree": 5, "disagree": 0}, "on_each_pair's_order": {"agree": 9, "disagree": 0, "too_close_to_tell": 1}, "mean_difference": -0.066, "mean_absolute_difference_as_percent_of_the_mean_size": 7.4, "mean_absolute_difference_in_changes_between_members_as_percent_of_their_mean_size": 36.5}}}, {"quantity": "the energy to take off CO₂(g), in eV", "methods_and_checks": ["r²SCAN+rVV10. Each value is one local removal from the lowest structure that a search found, with ligands from within 5 Å. What stays behind was only relaxed, so a value is an upper bound, and can jump by several eV between members with the atom that was within reach and how well its hole heals. All the methods share those structures, so their agreement doesn't make such a jump a trend in etching. None has been checked against a measurement. RPBE, rev-vdW-DF2 and HSE06 are single points on the r²SCAN+rVV10 structures and lattice, and of those only rev-vdW-DF2 has dispersion. The cell keeps the untreated lattice, so a modified layer can be strained. Energies have no zero-point, thermal or spin–orbit terms, and none is a barrier."], "members": [{"member": "4.0 per nm², or 1/4 for each (1×1) cell of the unreconstructed face", "note": "Bonds cut: 1 C–C and 1 C–O. It had 2 of its 2 ligands already. Its own record lists a doubt.", "r²SCAN+rVV10": 1.55, "RPBE": 0.79, "rev-vdW-DF2": 1.44, "HSE06": 1.43}, {"member": "7.9 per nm², or 1/2 for each (1×1) cell of the unreconstructed face", "note": "Bonds cut: 1 C–C and 1 C–O. It had 2 of its 2 ligands already.", "r²SCAN+rVV10": 1.46, "RPBE": 0.69, "rev-vdW-DF2": 1.34, "HSE06": 1.32}, {"member": "15.8 per nm², or 1 for each (1×1) cell of the unreconstructed face", "note": "Bonds cut: 2 C–C and 2 C–O. It had 1 of its 2 ligands, and took 1 from other atoms.", "r²SCAN+rVV10": 3.66, "RPBE": 1.9, "rev-vdW-DF2": 3.31, "HSE06": 3.59}, {"member": "23.7 per nm², or 3/2 for each (1×1) cell of the unreconstructed face", "note": "Bonds cut: 2 C–O. It had 2 of its 2 ligands already.", "r²SCAN+rVV10": 1.19, "RPBE": 0.1, "rev-vdW-DF2": 1.02, "HSE06": 0.82}], "agreement": {"margin": 0.03, "all methods": {"on_each_member's_sign": {"agree": 4, "disagree": 0}, "on_each_pair's_order": {"agree": 6, "disagree": 0}}, "RPBE against r²SCAN+rVV10": {"on_each_member's_sign": {"agree": 4, "disagree": 0}, "on_each_pair's_order": {"agree": 6, "disagree": 0}, "mean_difference": -1.09, "mean_absolute_difference_as_percent_of_the_mean_size": 55.7, "mean_absolute_difference_in_changes_between_members_as_percent_of_their_mean_size": 44.3}, "rev-vdW-DF2 against r²SCAN+rVV10": {"on_each_member's_sign": {"agree": 4, "disagree": 0}, "on_each_pair's_order": {"agree": 6, "disagree": 0}, "mean_difference": -0.188, "mean_absolute_difference_as_percent_of_the_mean_size": 9.5, "mean_absolute_difference_in_changes_between_members_as_percent_of_their_mean_size": 10.3}, "HSE06 against r²SCAN+rVV10": {"on_each_member's_sign": {"agree": 4, "disagree": 0}, "on_each_pair's_order": {"agree": 6, "disagree": 0}, "mean_difference": -0.175, "mean_absolute_difference_as_percent_of_the_mean_size": 8.9, "mean_absolute_difference_in_changes_between_members_as_percent_of_their_mean_size": 12.3}}}]}